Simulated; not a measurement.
{"formula": "BaSr2GaO4F", "space_group": "I4/mcm", "property": "Seebeck coefficient against doping and temperature", "of": {"carriers": "electrons"}, "method": {"name": "Boltzmann equation at a constant relaxation time, on r²SCAN's bands with spin–orbit coupling", "program": "The DFT code and BoltzTraP2 26.3.1"}, "notes": ["BoltzTraP2 interpolated the bands from 77 k-points that symmetry leaves distinct, and misses further points near the edges by about 2 meV.", "Each mass is that of one parabolic band with as many electrons and the same conductivity or Seebeck coefficient.", "The values without an axis are for grains of all orientations side by side.", "While one sign of carrier conducts, the coefficient depends on how the relaxation time changes with energy, and not on its length. The second set of values has scattering in proportion to the density of states, which in doped crystals missed measurements by more, nearly always falling short, and sometimes had the wrong sign.", "The highest power factor is sought among the dopings of 10¹⁷ to 10²¹ per cm³ that give the coefficient the carriers' own sign, and leave the Fermi level within 0.5 eV of the gap.", "Doping only moves the Fermi level in the static crystal's bands, which is crude at 10²¹ per cm³. Phonon drag and polarons are left out, and whether the crystal can be so doped or so heated isn't calculated.", "The remaining notes are on the crystal's structure and ground state.", "The gap in r²SCAN is typically 20 to 30% too narrow, by our tests."], "caution": "Some of these results are doubtful; see the notes after them.", "values": {"net_doping_per_cm3": [1e+18, 1e+19, 1e+20, 1e+21], "seebeck_coefficient_microvolt_per_K": {"300 K": [-378, -190, -57, null], "600 K": [-469, -274, -108, null], "900 K": [-524, -327, -148, null]}, "seebeck_coefficient_with_scattering_by_density_of_states_microvolt_per_K": {"300 K": [-329, -148, -33, null], "600 K": [-418, -226, -69, null], "900 K": [-470, -274, -100, null]}, "seebeck_coefficient_by_axis_microvolt_per_K": {"a": {"300 K": [-378, -190, -57, null], "600 K": [-469, -274, -108, null], "900 K": [-524, -327, -148, null]}, "c": {"300 K": [-378, -190, -57, null], "600 K": [-469, -274, -108, null], "900 K": [-524, -327, -148, null]}}, "conductivity_over_relaxation_time_1e18_per_ohm_m_s": {"300 K": [0.067, 0.67, 6.2, null], "600 K": [0.065, 0.64, 6.0, null], "900 K": [0.062, 0.61, 5.8, null]}, "conductivity_over_relaxation_time_by_axis_1e18_per_ohm_m_s": {"a": {"300 K": [0.065, 0.65, 6.0, null], "600 K": [0.063, 0.62, 5.9, null], "900 K": [0.06, 0.6, 5.6, null]}, "c": {"300 K": [0.071, 0.7, 6.5, null], "600 K": [0.068, 0.68, 6.4, null], "900 K": [0.065, 0.65, 6.1, null]}}, "fermi_level_above_the_conduction_band_bottom_eV": {"300 K": [-0.05, 0.02, 0.18, null], "600 K": [-0.15, -0.02, 0.17, null], "900 K": [-0.28, -0.09, 0.14, null]}, "conductivity_mass_in_electron_masses": {"300 K": [0.42, 0.42, 0.46, null], "600 K": [0.44, 0.44, 0.47, null], "900 K": [0.46, 0.46, 0.49, null]}, "seebeck_mass_in_electron_masses": {"300 K": [0.41, 0.41, 0.42, null], "600 K": [0.41, 0.41, 0.42, null], "900 K": [0.42, 0.42, 0.43, null]}, "highest_power_factor_over_relaxation_time_1e10_W_per_m_K2_s": {"300 K": 2.6, "600 K": 7.2, "900 K": 13}, "doping_at_that_power_factor_per_cm3": {"300 K": 2e+19, "600 K": 6e+19, "900 K": 1e+20}, "seebeck_coefficient_at_that_power_factor_microvolt_per_K": {"300 K": -131, "600 K": -136, "900 K": -136}, "gap_of_these_bands_eV": 4.78}, "structure": {"cell": {"a": 6.904, "c": 11.427}, "sites": [["Ba", "4a", 0, 0, 0.25], ["Sr", "8h", 0.1676, 0.6676, 0], ["Ga", "4b", 0, 0.5, 0.25], ["O", "16l", 0.1432, 0.6432, 0.3577], ["F", "4c", 0, 0, 0]], "relaxed_in": "r²SCAN", "starting_structure": "a calculated one from the Materials Cloud three-dimensional crystals database, as copied in the data set Massive Atomic Diversity"}, "ground_state": {"method": "r²SCAN", "program": "dft", "energy_above_hull_meV_per_atom": 0, "magnetic_order": "none"}, "notes_on_the_results": {"notes": ["The bands have a gap of 4.78 eV, against a gap of 4.78 eV without spin–orbit coupling.", "Within 0.3 eV of their bottom, the conduction bands have minima at Γ (one valley).", "A null Seebeck coefficient at one doping is where the Fermi level would lie over 0.5 eV beyond the gap, which wasn't calculated."], "on_the_method": {"known_error": "In our only tests with gaps over 1 eV in r²SCAN, on three oxides and TiCoSb, whose gaps reach 2.2 eV, it fell short of all 14 measured coefficients, typically by a third."}}, "run_times": {"this_property": ["r²SCAN+SOC single point with band energies, 3 runs (18 atoms, 32 k-points): from 16 s (bands at 16 k-points) to 37 s (bands at 75 k-points) on 16 vCPUs (AMD EPYC), summing to 70 s.", "BoltzTraP2, band interpolation and Boltzmann transport (18 atoms, 18 bands, 77 irreducible k-points): 7 s on 4 vCPUs (AMD EPYC).", "BoltzTraP2, band interpolation and search for valleys (18 atoms, 18 bands, 77 irreducible k-points): 3 s on 4 vCPUs (AMD EPYC).", "Together these used 19 vCPU-minutes."]}}